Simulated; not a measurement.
{"formula": "Ba3Sb2(PO4)4", "space_group": "C2/c", "property": "relaxed structure and formation energy", "method": {"name": "r²SCAN", "program": "dft", "known_error": "On oxides and halides in our tests, it missed measured formation enthalpies by 0.07 eV per atom and volumes by 1% on average. Its competing phases and elements may have used any of our builds. Put on one zero, their energies agreed within 0.13 meV per atom in nine of ten, but about one magnetic run in fifty ended in another state."}, "notes": ["A learned potential took the relaxation's first steps, and DFT finished it. No distortion of lower symmetry was looked for, except any that an order of spins or orbitals brings, so the crystal may be unstable against one.", "The values with spin–orbit coupling rest on a further run, with no atom moved. All the others leave it out.", "The hull is built from a list of measured and predicted phases of these elements, in the same method. Most of those were relaxed by a learned potential and then loosely by DFT, which in a few left the potential's cell as it was.", "A label such as Ba1 counts that element's sites, in the structure's order.", "The formation energy is relative to bcc Ba, rhombohedral Sb, black P (measured enthalpies usually start from red P or else from white P, which lies higher) and O₂ molecules.", "Our list of phases has no other structure of this formula, so none was compared.", "The gap in r²SCAN is typically 20 to 30% too narrow, by our tests."], "structure": {"cell": {"a": 20.6, "b": 8.521, "c": 8.96, "beta": 108.05}, "sites": [["Ba", "4e", 0, 0.039, 0.25], ["Ba", "8f", 0.2163, 0.0669, 0.7736], ["Sb", "8f", 0.0853, 0.4603, 0.6968], ["P", "8f", 0.1171, 0.2065, 0.0091], ["P", "8f", 0.144, 0.3073, 0.4483], ["O", "8f", 0.0667, 0.3076, 0.3778], ["O", "8f", 0.08, 0.0707, 0.0585], ["O", "8f", 0.0856, 0.3669, 0.0397], ["O", "8f", 0.1028, 0.2034, 0.8282], ["O", "8f", 0.163, 0.3615, 0.6255], ["O", "8f", 0.169, 0.4443, 0.359], ["O", "8f", 0.1807, 0.1559, 0.446], ["O", "8f", 0.1938, 0.2018, 0.0918]], "relaxed_in": "r²SCAN", "before_relaxation": {"source": "a calculated one from the Open Quantum Materials Database", "space_group": "C2/c", "cell": {"a": 20.266, "b": 8.506, "c": 8.87, "beta": 108.4}, "sites": [["Ba", "4e", 0, 0.0431, 0.25], ["Ba", "8f", 0.217, 0.0658, 0.7732], ["Sb", "8f", 0.0822, 0.4551, 0.6984], ["P", "8f", 0.1151, 0.208, 0.0055], ["P", "8f", 0.1434, 0.3087, 0.4495], ["O", "8f", 0.0639, 0.3149, 0.3812], ["O", "8f", 0.0787, 0.0691, 0.0557], ["O", "8f", 0.0818, 0.3684, 0.0341], ["O", "8f", 0.0989, 0.2049, 0.8195], ["O", "8f", 0.1646, 0.3595, 0.6305], ["O", "8f", 0.1699, 0.4457, 0.3606], ["O", "8f", 0.1783, 0.1535, 0.4422], ["O", "8f", 0.1939, 0.2043, 0.0858]]}}, "values": {"formation_energy_eV_per_atom": -2.635, "energy_above_hull_meV_per_atom": 0, "cohesive_energy_eV_per_atom": 5.44, "band_gap_eV": 4.58, "gap_is_direct": false, "least_direct_gap_eV": 4.63, "density_g_per_cm3": 4.6, "volume_Å3_per_atom": 14.96, "magnetic_order": "none", "formation_energy_with_spin_orbit_eV_per_atom": -2.631, "band_gap_with_spin_orbit_eV": 4.53, "least_direct_gap_with_spin_orbit_eV": 4.58, "dimensions_of_bonding": 3, "is_polar": false, "nearest_neighbours_Å": {"P–O": 1.5, "Sb–O": 2.04, "Ba–O": 2.69}, "neighbours": {"Ba1": "8 O at 2.73 to 2.90 Å", "Ba2": "10 O at 2.69 to 3.24 Å [1 more O at 3.56 Å]", "Sb": "5 O (3 at 2.04 to 2.08 and 2 at 2.46 to 2.66 Å) [1 more O at 3.05 Å]", "P1 and P2": "4 O at 1.50 to 1.59 Å", "O1": "1 P at 1.52 Å, 1 Sb at 2.66 Å and 1 Ba at 2.73 Å", "O2": "1 P at 1.53 Å and 3 Ba (1 at 2.74, 1 at 2.90 and 1 at 3.10 Å)", "O3": "1 P at 1.57 Å and 1 Sb at 2.04 Å (P–O–Sb 147°)", "O4": "1 P at 1.56 Å, 1 Sb at 2.46 Å (P–O–Sb 116°) and 2 Ba at 2.79 and 2.88 Å", "O5": "1 P at 1.58 Å, 1 Sb at 2.08 Å (P–O–Sb 117°) and 2 Ba at 2.89 and 2.95 Å", "O6": "1 P at 1.59 Å, 1 Sb at 2.05 Å (P–O–Sb 108°) and 1 Ba at 2.96 Å", "O7": "1 P at 1.50 Å and 2 Ba at 2.69 and 2.90 Å", "O8": "1 P at 1.52 Å and 3 Ba (1 at 2.72, 1 at 2.76 and 1 at 3.24 Å)"}, "shortest_distances_of_other_pairs_Å": {"Sb–P": 2.96, "Ba–P": 3.48, "Sb–Sb": 3.92}, "lowest_mixture_of_other_formulas": [{"formula": "Ba2P2O7", "space_group": "Pnma", "share_of_atoms": 0.66, "formation_energy_eV_per_atom": -3.018, "structure_is_from": "the Materials Project"}, {"formula": "SbPO4", "space_group": "P2_1/m", "share_of_atoms": 0.24, "formation_energy_eV_per_atom": -2.025, "structure_is_from": "the Materials Project"}, {"formula": "Sb2O3", "space_group": "Fd-3m", "share_of_atoms": 0.1, "formation_energy_eV_per_atom": -1.406, "structure_is_from": "the Materials Project"}], "energy_above_that_mixture_meV_per_atom": -16}, "notes_on_the_results": {"notes": ["Through its 8 O, Ba1 shares edges with 4 Ba and 2 P, and corners with 2 Ba, 4 Sb and 4 P. Through its 10 O, Ba2 shares edges with 6 Ba, 2 Sb and 3 P, and corners with 1 Ba and 4 P. Through its 5 O, Sb shares edges with 2 Ba and 1 P, and corners with 2 Ba and 3 P. Through its 4 O, P1 shares edges with 3 Ba, and corners with 2 Ba and 2 Sb. Through its 4 O, P2 shares edges with 1 Ba and 1 Sb, and corners with 4 Ba and 1 Sb.", "The relaxed crystal is itself among the listed phases, one from OQMD.", "No moments survive from a start with parallel spins.", "The band gap is indirect, from Γ to a point near k = (0.47, 0, −0.35). At their nearest, the two edges' k-points lie 0.26 Å⁻¹ apart. The least direct gap lies at Γ. Here k is in the reciprocal axes of the conventional cell."]}, "run_times": {"relaxation_and_ground_state": ["The learned potential PET-MAD, first guess at the structure, which DFT may not use (50 atoms): 21 s on 4 vCPUs (AMD EPYC).", "r²SCAN single point, 2 runs (50 atoms): 16 s (15 k-points, spin-polarised) and 19 s (60 k-points) on 16 vCPUs.", "r²SCAN single point (50 atoms, 9 k-points): 19 s on 4 vCPUs (Intel Xeon).", "r²SCAN relaxation (50 atoms, 15 k-points, 9 steps): 22 s on 16 vCPUs (AMD EPYC).", "r²SCAN single point with band energies, 3 runs (50 atoms, 15 k-points): from 13 s (bands at 16 k-points) to 48 s (bands at 59 k-points) on 16 vCPUs, summing to 74 s.", "r²SCAN+SOC single point with band energies (50 atoms, 9 k-points, bands at 12 k-points): 34 s on 16 vCPUs (AMD EPYC).", "Together these used 47 vCPU-minutes."]}}